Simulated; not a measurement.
{"formula": "W2C", "space_group": "Pbcn", "property": "surface energy and work function", "of": {"face": "(0 0 1)", "terminations": ["W, with W at 0.84 Å beneath it as cut", "C, with W at 0.88 Å beneath it as cut"]}, "method": {"name": "r²SCAN on a slab", "program": "dft", "known_error": "In our r²SCAN tests, work functions were 0.2 eV too low on average and up to 0.7 (37 faces of 16 crystals), and five elements' mean surface energies within 21% of measurement; compounds' are untested."}, "notes": ["The surface stress is rough: in our test on one face of a metal, it went from 0.8 to 1.9 N/m with the mesh and the thickness.", "The cut breaks 41.8 W–W (2.90 to 3.02 Å) and 20.9 W–C (2.10 to 2.12 Å) bonds per nm², for the two new faces together.", "The slab's two sides differ, so its energy and stress are their means, and any pair of numbers is in the order of the terminations.", "The slab is bare and stoichiometric. A learned potential (PET-OMat) chose its cut and starting positions, from which r²SCAN relaxed it, with its middle held. A reconstruction may have been missed, and no other thickness was tried.", "The values leave out spin–orbit coupling."], "structure": {"cell": {"a": 4.717, "b": 6.081, "c": 5.205}, "sites": [["W", "8d", 0.2443, 0.1236, 0.081], ["C", "4c", 0, 0.379, 0.25]], "relaxed_in": "r²SCAN", "starting_structure": "a calculated one from the Materials Project", "slab": {"atoms": 24, "thickness_A": 10.4, "surface_cell": {"a": 4.72, "b": 6.08, "gamma": 90.0}}}, "values": {"mean_surface_energy_J_per_m2": 3.37, "work_function_eV": [4.7, 5.77], "mean_tensile_surface_stress_averaged_over_directions_N_per_m": 3.2, "outer_atoms_move_out_from_slab_middle_A": [{"W": -0.2}, {"C": -0.12}]}, "measured": ["Measured on W2C (phase not stated): work function 4.58 eV (Richardson value, A = 190 A/cm2K2, thermionic emission).", "Measured on W2C (phase not stated): work function 3.8 eV.", "Measured on W2C (phase not stated): work function 4.58 eV (Richardson constant 190 A/cm2K2)."], "ground_state": {"method": "r²SCAN", "program": "dft", "energy_above_hull_meV_per_atom": 110, "magnetic_order": "none"}, "notes_on_the_results": {"notes": ["Another cut of this face gives 3.38 J/m², as the mean of its two sides.", "Another cut of this face gives 3.34 J/m²."]}, "run_times": {"this_property": ["The learned potential PET-OMat, screening and relaxations of candidate slabs, 3 runs (at most 112 atoms): from 42 s (1 face) to 3.3 min (14 faces) on 16 vCPUs, summing to 4.8 min.", "r²SCAN relaxation in a fixed cell, 6 runs (cell with vacuum): from 56 s (24 atoms, 56 k-points, 5 steps) to 12 min (48 atoms, 30 k-points, 7 steps) on 16 vCPUs (AMD EPYC), summing to 33 min.", "r²SCAN single point, 11 runs: from 10 s (12 atoms, 1,452 k-points) to 1.8 min (48 atoms, 54 k-points, cell with vacuum) on 16 vCPUs, summing to 8.1 min.", "Together these used 12 vCPU-hours.", "These runs were for 6 cuts of its faces together."]}}